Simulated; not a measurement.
{"formula": "C2H3MnN9O", "space_group": "P2_1/c", "property": "orbital make-up of the electronic states", "method": {"name": "r²SCAN+rVV10, with Löwdin's projections of the states", "program": "our DFT code", "known_error": "In our tests on 61 crystals, our DFT code and VASP agreed within 0.05 eV on a centre and 1 point on a share nine times in ten, but another choice of orbitals often changes a share by 10 to 60% of itself, and typically moves a centre by 0.1 eV, or by 0.3 for an early metal's d and 0.7 for a metal's p."}, "notes": ["Our DFT code projects the states on free atoms' orbitals, made orthogonal by Löwdin's method, and our own script averages over energy, so counts and shares are approximate.", "A shell's centre is the mean energy of the middle 80% of its filled states, over all its element's atoms, and its marks are the means around their 10% and 90% points. Its count includes its share of the bonds, so a formally empty shell has one too.", "Energies are from the valence-band top, and states are counted down to −12 eV. A shell may have gaps between its marks, so its centre is a mean and needn't be a level. Weight in a distant band can pull a mark far out, and the centre too.", "The shares of the highest filled and the lowest empty state are means over any states that are degenerate with them. Those within 0.3 eV can differ, since a flatter band nearby can outweigh that state.", "The rest of the states lies in shells that aren't named, such as most elements' outer s, or in no orbital, as between the atoms. Most metals' empty p shells aren't projected on, so their neighbours' counts and shares take in part of that weight.", "The remaining notes are on the crystal's structure and ground state.", "Without a U, the gap in r²SCAN+rVV10 of a compound with moments on an open d shell can be several times too narrow.", "r²SCAN+rVV10 can choose the wrong magnetic order, or give one to a crystal that really has none."], "caution": "Some of these results are doubtful; see the notes after them.", "structure": {"cell": {"a": 6.246, "b": 9.622, "c": 11.51, "beta": 115.73}, "sites": [["Mn", "4e", 0.1645, 0.1639, 0.1299], ["C", "4e", 0.1598, 0.5576, 0.9373], ["C", "4e", 0.3157, 0.725, 0.1092], ["O", "4e", 0.3335, 0.1828, 0.0006], ["N", "4e", 0.0113, 0.1334, 0.6532], ["N", "4e", 0.028, 0.0621, 0.2664], ["N", "4e", 0.0886, 0.0543, 0.7601], ["N", "4e", 0.1805, 0.6653, 0.5505], ["N", "4e", 0.1874, 0.0643, 0.3907], ["N", "4e", 0.2907, 0.5937, 0.0626], ["N", "4e", 0.272, 0.5615, 0.6366], ["N", "4e", 0.4484, 0.6064, 0.7396], ["N", "4e", 0.4855, 0.7412, 0.7258], ["H", "4e", 0.264, 0.1231, 0.9235], ["H", "4e", 0.3008, 0.2223, 0.4632], ["H", "4e", 0.3933, 0.5178, 0.1253]], "relaxed_in": "r²SCAN+rVV10", "starting_structure": "a measured one from the Crystallography Open Database"}, "values": {"filled_shells": {"Mn 3d": {"electrons_per_atom": 5.2, "centre_eV": -1.78, "lower_mark_eV": -4.4, "upper_mark_eV": -0.1}, "C 2p": {"electrons_per_atom": 1.8, "centre_eV": -6.51, "lower_mark_eV": -11.0, "upper_mark_eV": -2.5}, "O 2p": {"electrons_per_atom": 5.1, "centre_eV": -4.99, "lower_mark_eV": -8.4, "upper_mark_eV": -2.4}, "N 2p": {"electrons_per_atom": 3.2, "centre_eV": -5.17, "lower_mark_eV": -10.0, "upper_mark_eV": -2.0}, "H 1s": {"electrons_per_atom": 0.4, "centre_eV": -8.23, "lower_mark_eV": -9.6, "upper_mark_eV": -5.3}}, "shares_within_0.3_eV_of_the_valence_band_top_percent": {"Mn 3d": 63, "N 2p": 21, "O 2p": 6, "C 2p": 1, "the rest": 10}, "shares_within_0.3_eV_of_the_conduction_band_bottom_percent": {"N 2p": 63, "Mn 3d": 30, "C 2p": 2, "the rest": 5}, "shares_of_the_highest_filled_state_percent": {"Mn 3d": 62, "N 2p": 24, "C 2p": 1, "the rest": 13}, "shares_of_the_lowest_empty_state_percent": {"N 2p": 65, "Mn 3d": 28, "O 2p": 1, "the rest": 5}}, "ground_state": {"method": "r²SCAN+rVV10", "program": "our DFT code", "energy_above_hull_meV_per_atom": 230, "magnetic_order": "antiferromagnetic"}, "notes_on_the_results": {"notes": ["What a shell has below the lowest energy that is counted, as in the 2s bands of N, O and F, is left out, so its count can be short. That limit may run through a band here, so the marks and centres of C 2p may depend on it.", "The remaining notes are on the crystal's structure and ground state.", "Its volume ends 5% smaller than in the measured structure from which it began."]}, "run_times": {"this_property": ["Our DFT code, r²SCAN+rVV10 single point with density of states (64 atoms, 36 k-points, 324-point k-mesh for the density of states, spin-polarised): 7.0 min on 16 vCPUs (AMD EPYC)."]}}